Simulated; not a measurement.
{"formula": "ThSiO4", "space_group": "I4_1/amd", "property": "electric field gradients and quadrupole couplings", "method": {"name": "r²SCAN", "program": "dft", "known_error": "In our tests on 74 crystals, 83 quadrupole couplings of various elements lay typically 10% from the measured ones, and within 25% four times in five, though small ones can be far off."}, "notes": ["The gradients are for atoms at rest. Vzz is the tensor's principal value of largest size. A coupling is the size of eQVzz/h, for the isotope's tabulated quadrupole moment Q (Stone, IAEA, INDC(NDS)-0833, 2021).", "Spin–orbit coupling is left out, which can move the gradients at and beside Th. In our tests it moved some heavy elements' by next to nothing, and Bi's in Bi₂Se₃ by over half.", "We haven't compared a gradient at Th with measurement, so the known error doesn't cover it.", "The remaining notes are on the crystal's structure and ground state.", "The gap in r²SCAN is typically 20 to 30% too narrow, by our tests."], "structure": {"origin_choice": 2, "cell": {"a": 7.151, "c": 6.328}, "sites": [["Th", "4a", 0, 0.75, 0.125], ["Si", "4b", 0, 0.25, 0.375], ["O", "16h", 0, 0.0738, 0.2098]], "relaxed_in": "r²SCAN", "starting_structure": "a measured one from the Crystallography Open Database"}, "values": {"sites": {"Th": {"Vzz_1e21_V_per_m2": -12.3, "asymmetry": 0.0, "isotope": "229Th", "quadrupole_coupling_size_MHz": 926, "highest_NQR_line_MHz": 278}, "Si": {"Vzz_1e21_V_per_m2": -1.87, "asymmetry": 0.0}, "O": {"Vzz_1e21_V_per_m2": 4.87, "asymmetry": 0.16, "Vzz_axis": "towards a neighbouring Si", "isotope": "17O", "quadrupole_coupling_size_MHz": 3.01, "highest_NQR_line_MHz": 0.9}}}, "ground_state": {"method": "r²SCAN", "program": "dft", "energy_above_hull_meV_per_atom": 0, "magnetic_order": "none"}, "notes_on_the_results": {"notes": ["By Löwdin's projections, O's p orbital along the axis of Vzz holds 1.61 electrons, and the two across it 1.73 each on average. These counts move charge from anions to cations, so they compare only between sites with like neighbours, and to about 0.03 electron. In our tests an imbalance of under 0.2 electron followed the gradient poorly."]}, "run_times": {"this_property": ["r²SCAN single point with electric field gradients (12 atoms, 256 k-points): 7 s on 4 vCPUs (AMD EPYC).", "r²SCAN single point (12 atoms, 256 k-points): 9 s on 4 vCPUs (AMD EPYC).", "Together these used 64 vCPU-seconds."]}}